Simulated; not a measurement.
{"material": "amorphous Al₂Sr₂O₅ on monolayer WS₂", "family": "amorphous insulators on monolayer channels", "design": {"channel": "WS2", "host": "Sr", "guest": "Al", "share": 0.5, "nitrogen": 0}, "what": "one periodic stack of amorphous Al₂Sr₂O₅ and monolayer WS₂, with two interfaces", "formula": "Al28Sr28W12H8O74S24", "method": "A stack is periodic, with one perfect trigonal prismatic sheet of 12 formula units between the two faces of a film of the insulator. The film was melted and quenched alone by the learned potential PET-MAD, with every mass set to 25 u, and four hydrogens on each face, which extra anions balance (two H₂O in an oxide). Restraints kept it within 21 Å, the anions apart, and each hydrogen on an anion near its face. That potential, with D3's dispersion, laid the sheet on the film and set the stack's height. Then r²SCAN+rVV10 relaxed its atoms for up to about eight steps at Γ, and r²SCAN at one other k-point lined up the sheet and the film's middle by the potentials at their atoms. The insulator's edges are medians over 6 cells of the glass alone, which PET-MAD quenched and r²SCAN relaxed. They are from PBE0 with 1/ε∞ of exact exchange, in one snapshot of PET-MAD's zero-point and 300 K vibrations. The sheet is cut from the 2H crystal, as r²SCAN+rVV10 relaxes that. Its edges are the free sheet's in HSE06, each moved as spin–orbit coupling moves r²SCAN's. The code is our DFT code, but for the crystal, the spin–orbit shifts and the glass's ε∞, which are VASP's.", "check_against_measurements": {"summary": "This method failed its check, against 20 barriers for holes by photoemission on MoS₂ and WS₂ of one or more layers. A change of insulator was 1.31 eV off (root mean square), where 0.5 was allowed and predicting no change gives 1.28. The values were 1.0 eV off, and the worst, one each of TiO₂ and ZnO, 2.5 eV. Three changes of channel on silica were 0.95 eV off, against 0.57. Six conduction edges by internal photoemission were from 0.4 eV too low to 1.4 eV too high. These figures are from before hydrogen was tethered to the anions in the melt. The channel's gap, which the barrier for electrons subtracts, is unchecked, as are the density, the permittivity and the bonds.", "properties": {}}, "caveats": ["The barriers rest on the dipoles of the film's faces, which the potential and the assumed amount of hydrogen set, and the standard errors leave that out. The potential feels no long-range field, and nothing keeps a film unpolarised. So a stack's barriers are for the film's middle, between faces whose own can differ by 2 eV. An insulator that is grown on a sheet may meet it quite differently, and its screening of the sheet's gap isn't included.", "A stack has a gap if r²SCAN gives it over 0.3 eV at its one k-point. The others are averaged in, and the mean is unsound if they are the majority.", "By our own rule, a cell is partly crystallised if its cations' strongest Bragg peak is over half a perfect crystal's. Glassy ones have 0.15 to 0.4 of it, and some lie between.", "The hybrid's gaps of these glasses can miss those of real films by about 2 eV either way. Silica's is 9.9 eV against a measured 8.9 (Afanas'ev and Stesmans, 2000).", "The quick quench leaves defects in some films, such as molecules of water, or silicon with under four anions."], "against_photoemission": "This very pair wasn't compared. In the check's Al₂O₃ on monolayer WS₂, the barrier for holes is 0.32 eV above one group's measured value. This design may miss by another amount.", "this_stack": {"electron_barrier_ev": 2.994, "hole_barrier_ev": 1.06, "r2scan_gap_at_one_k_point_ev": 1.014}, "mean_of_all_stacks": {"electron_barrier_ev": 3.237, "hole_barrier_ev": 0.817, "percent_with_a_gap": 100.0}, "partly_crystallised": false, "strongest_bragg_peak_of_the_cations": 0.185, "closest_pair_across_without_hydrogen": {"atoms": "S–O", "angstrom": 2.78}, "hydrogens_on_no_anion": 0, "oxygens_with_two_or_more_hydrogens": 1, "quench_ps": 14.1, "structure_from_learned_potential": {"lattice_angstrom": [[10.97, 0.0, 0.0], [-5.485, 9.5, 0.0], [0.0, 0.0, 26.644]], "sites_fractional": [["W", 0.1489, 0.6468, 0.0558], ["S", 0.8153, 0.3127, 0.9972], ["S", 0.8142, 0.3132, 0.1148], ["W", 0.3143, 0.9797, 0.0564], ["S", 0.9812, 0.6472, 0.9972], ["S", 0.982, 0.6458, 0.1134], ["W", 0.1482, 0.1478, 0.0563], ["S", 0.8157, 0.8153, 0.9976], ["S", 0.8136, 0.8133, 0.1147], ["W", 0.3147, 0.4799, 0.0548], ["S", 0.982, 0.1475, 0.9974], ["S", 0.9812, 0.147, 0.1149], ["W", 0.4815, 0.8136, 0.0553], ["S", 0.1477, 0.4803, 0.9968], ["S", 0.1501, 0.481, 0.1146], ["W", 0.4803, 0.3123, 0.0559], ["S", 0.1462, 0.9798, 0.9985], ["S", 0.1472, 0.9795, 0.1148], ["W", 0.648, 0.6476, 0.0555], ["S", 0.3147, 0.3121, 0.9966], ["S", 0.3158, 0.3152, 0.1144], ["W", 0.8146, 0.9806, 0.056], ["S", 0.4822, 0.6471, 0.9962], ["S", 0.4801, 0.6467, 0.113], ["W", 0.6491, 0.146, 0.0559], ["S", 0.3138, 0.8146, 0.9975], ["S", 0.3156, 0.8137, 0.1145], ["W", 0.8152, 0.479, 0.0555], ["S", 0.4818, 0.1462, 0.9975], ["S", 0.4819, 0.1456, 0.114], ["W", 0.9801, 0.813, 0.0562], ["S", 0.6473, 0.4783, 0.9978], ["S", 0.6486, 0.4809, 0.1136], ["W", 0.9819, 0.314, 0.0562], ["S", 0.6486, 0.9801, 0.9969], ["S", 0.6471, 0.9787, 0.1144], ["O", 0.4259, 0.5557, 0.6563], ["Al", 0.8346, 0.084, 0.841], ["Sr", 0.1524, 0.7415, 0.8822], ["O", 0.7081, 0.2882, 0.5438], ["Al", 0.6133, 0.7368, 0.3406], ["O", 0.5183, 0.3596, 0.476], ["Sr", 0.8465, 0.8721, 0.6477], ["Sr", 0.0251, 0.6435, 0.2997], ["O", 0.14, 0.4398, 0.3288], ["O", 0.2758, 0.9098, 0.5634], ["O", 0.515, 0.7818, 0.2998], ["O", 0.1487, 0.4884, 0.4727], ["O", 0.1242, 0.3409, 0.6626], ["O", 0.5158, 0.9434, 0.2295], ["Al", 0.1289, 0.2739, 0.3298], ["Al", 0.2486, 0.4466, 0.5118], ["Al", 0.6051, 0.3112, 0.4316], ["O", 0.4801, 0.3918, 0.7198], ["Sr", 0.1386, 0.1838, 0.5906], ["O", 0.7458, 0.6452, 0.902], ["O", 0.8233, 0.6534, 0.3628], ["Sr", 0.2999, 0.9105, 0.6606], ["O", 0.9726, 0.6977, 0.5839], ["Sr", 0.0919, 0.9021, 0.7722], ["O", 0.5151, 0.2891, 0.2209], ["Al", 0.4605, 0.7409, 0.6747], ["Al", 0.724, 0.8502, 0.7658], ["O", 0.7787, 0.9597, 0.2444], ["O", 0.0673, 0.1909, 0.3873], ["O", 0.7925, 0.8804, 0.3382], ["Al", 0.6015, 0.8429, 0.235], ["O", 0.2517, 0.1708, 0.7845], ["Sr", 0.9993, 0.0702, 0.4623], ["O", 0.8724, 0.107, 0.6166], ["Sr", 0.4393, 0.1481, 0.5337], ["O", 0.774, 0.4434, 0.4099], ["Sr", 0.9778, 0.472, 0.5325], ["O", 0.426, 0.573, 0.5186], ["Sr", 0.5638, 0.971, 0.3968], ["Sr", 0.666, 0.5455, 0.2322], ["Al", 0.9167, 0.6387, 0.4181], ["O", 0.297, 0.6806, 0.6356], ["O", 0.9924, 0.2404, 0.8236], ["O", 0.2457, 0.4271, 0.8643], ["O", 0.7036, 0.9881, 0.7943], ["Al", 0.841, 0.0449, 0.3038], ["Sr", 0.63, 0.1073, 0.7302], ["Sr", 0.1856, 0.8683, 0.4598], ["Al", 0.9385, 0.268, 0.6533], ["O", 0.6099, 0.1651, 0.4538], ["Al", 0.6856, 0.018, 0.6038], ["O", 0.3024, 0.3113, 0.3117], ["O", 0.9164, 0.6351, 0.4842], ["O", 0.1041, 0.9635, 0.6349], ["O", 0.3831, 0.2613, 0.608], ["O", 0.2014, 0.5593, 0.7839], ["O", 0.716, 0.6321, 0.6672], ["Sr", 0.0117, 0.9645, 0.2316], ["Sr", 0.4803, 0.0257, 0.8507], ["O", 0.8988, 0.9751, 0.8657], ["O", 0.3732, 0.4294, 0.4113], ["O", 0.6189, 0.1165, 0.6325], ["O", 0.4192, 0.1387, 0.7057], ["O", 0.1113, 0.7321, 0.7181], ["O", 0.576, 0.5593, 0.3253], ["O", 0.9568, 0.7478, 0.8391], ["O", 0.8899, 0.9329, 0.7364], ["O", 0.9653, 0.8466, 0.4214], ["O", 0.5365, 0.3254, 0.3692], ["Sr", 0.6365, 0.1827, 0.2729], ["Al", 0.434, 0.4092, 0.3539], ["O", 0.8984, 0.382, 0.6203], ["Sr", 0.9056, 0.5786, 0.6684], ["O", 0.2723, 0.8484, 0.805], ["Al", 0.9223, 0.8404, 0.3582], ["O", 0.9198, 0.7086, 0.2233], ["Sr", 0.9484, 0.3367, 0.399], ["Sr", 0.3065, 0.5385, 0.2559], ["Al", 0.8313, 0.7907, 0.8584], ["O", 0.4292, 0.9879, 0.3256], ["Al", 0.7077, 0.4751, 0.3483], ["O", 0.4113, 0.7888, 0.8863], ["Al", 0.4228, 0.2359, 0.7616], ["O", 0.7344, 0.7172, 0.5379], ["O", 0.1817, 0.4358, 0.5728], ["O", 0.0344, 0.9217, 0.5299], ["O", 0.4033, 0.8199, 0.7209], ["Al", 0.1035, 0.4314, 0.8351], ["Sr", 0.5616, 0.5238, 0.5834], ["Sr", 0.6051, 0.6226, 0.4603], ["O", 0.248, 0.7166, 0.2662], ["Sr", 0.2822, 0.622, 0.4033], ["Sr", 0.2711, 0.0739, 0.3417], ["Al", 0.5604, 0.5691, 0.6993], ["Sr", 0.7902, 0.4814, 0.8422], ["Sr", 0.1727, 0.1834, 0.871], ["O", 0.5995, 0.8543, 0.6333], ["Sr", 0.433, 0.6299, 0.8273], ["O", 0.0182, 0.1469, 0.286], ["Al", 0.7151, 0.2888, 0.6094], ["O", 0.5734, 0.7212, 0.7281], ["O", 0.0515, 0.8863, 0.314], ["Al", 0.4731, 0.2818, 0.6641], ["Sr", 0.4137, 0.7847, 0.539], ["Al", 0.4053, 0.8607, 0.2819], ["O", 0.5533, 0.7417, 0.3991], ["O", 0.6948, 0.7301, 0.814], ["O", 0.7675, 0.1311, 0.3353], ["O", 0.2272, 0.2749, 0.5026], ["O", 0.7369, 0.1347, 0.8813], ["O", 0.9998, 0.4919, 0.8629], ["O", 0.5615, 0.248, 0.798], ["O", 0.647, 0.3757, 0.6419], ["Sr", 0.0608, 0.2032, 0.7424], ["Al", 0.8965, 0.737, 0.5301], ["Al", 0.2479, 0.5017, 0.6327], ["Al", 0.1099, 0.8782, 0.5809], ["O", 0.2825, 0.0721, 0.2373], ["O", 0.2942, 0.1173, 0.4367], ["O", 0.8689, 0.2375, 0.7124], ["Al", 0.2399, 0.7256, 0.757], ["O", 0.3772, 0.8363, 0.4553], ["O", 0.2799, 0.0278, 0.8919], ["Al", 0.7189, 0.1625, 0.5033], ["O", 0.7631, 0.4374, 0.2938], ["O", 0.6392, 0.0082, 0.5399], ["O", 0.5453, 0.673, 0.2147], ["O", 0.0688, 0.6502, 0.3942], ["O", 0.8822, 0.2116, 0.4806], ["Al", 0.3385, 0.2886, 0.4525], ["H", 0.3063, 0.0044, 0.2242], ["H", 0.5115, 0.2669, 0.1858], ["H", 0.9529, 0.6871, 0.1929], ["H", 0.3746, 0.1693, 0.2308], ["H", 0.6721, 0.6337, 0.9241], ["H", 0.7892, 0.1981, 0.9081], ["H", 0.2942, 0.0409, 0.9275], ["H", 0.4441, 0.7793, 0.9187]]}, "structure_after_r2scan": {"lattice_angstrom": [[10.97, 0.0, 0.0], [-5.485, 9.5, 0.0], [0.0, 0.0, 26.644]], "sites_fractional": [["W", 0.1234, 0.6178, 0.0557], ["S", 0.7893, 0.284, 0.9974], ["S", 0.7902, 0.2857, 0.1155], ["W", 0.2892, 0.9511, 0.057], ["S", 0.9562, 0.6186, 0.9968], ["S", 0.9567, 0.6166, 0.114], ["W", 0.1225, 0.1183, 0.0565], ["S", 0.79, 0.7879, 0.998], ["S", 0.7883, 0.7843, 0.1158], ["W", 0.2894, 0.4516, 0.0549], ["S", 0.9562, 0.1185, 0.9975], ["S", 0.9568, 0.1193, 0.1156], ["W", 0.4562, 0.7843, 0.0563], ["S", 0.1221, 0.4511, 0.9963], ["S", 0.1245, 0.4522, 0.1148], ["W", 0.4559, 0.2845, 0.0565], ["S", 0.1213, 0.9504, 0.9982], ["S", 0.1212, 0.9505, 0.1155], ["W", 0.6224, 0.6196, 0.0559], ["S", 0.2893, 0.2831, 0.9969], ["S", 0.2896, 0.2861, 0.115], ["W", 0.7897, 0.952, 0.0569], ["S", 0.4565, 0.619, 0.9962], ["S", 0.4544, 0.6168, 0.1146], ["W", 0.6238, 0.1177, 0.0569], ["S", 0.2894, 0.7861, 0.9977], ["S", 0.2894, 0.7837, 0.1155], ["W", 0.7897, 0.4511, 0.0557], ["S", 0.4577, 0.1179, 0.9983], ["S", 0.4565, 0.1175, 0.1155], ["W", 0.9547, 0.7841, 0.0564], ["S", 0.6218, 0.4508, 0.9974], ["S", 0.6242, 0.4538, 0.1144], ["W", 0.9567, 0.2856, 0.0562], ["S", 0.6239, 0.9519, 0.9976], ["S", 0.6225, 0.9498, 0.1156], ["O", 0.4312, 0.5606, 0.657], ["Al", 0.8396, 0.0847, 0.8419], ["Sr", 0.1571, 0.7427, 0.8788], ["O", 0.7143, 0.2936, 0.5444], ["Al", 0.6144, 0.7531, 0.3377], ["O", 0.5287, 0.3723, 0.477], ["Sr", 0.8528, 0.8797, 0.6493], ["Sr", 0.0391, 0.6482, 0.2983], ["O", 0.1545, 0.45, 0.3289], ["O", 0.2809, 0.919, 0.5631], ["O", 0.5277, 0.8095, 0.2958], ["O", 0.1541, 0.4934, 0.4725], ["O", 0.1303, 0.3485, 0.663], ["O", 0.5179, 0.9595, 0.224], ["Al", 0.1409, 0.2832, 0.3307], ["Al", 0.2554, 0.4539, 0.5118], ["Al", 0.6168, 0.3221, 0.4344], ["O", 0.4878, 0.3976, 0.7202], ["Sr", 0.146, 0.1913, 0.5911], ["O", 0.7619, 0.6467, 0.903], ["O", 0.8075, 0.6492, 0.3671], ["Sr", 0.3082, 0.9167, 0.6603], ["O", 0.9783, 0.7057, 0.5843], ["Sr", 0.0992, 0.9099, 0.77], ["O", 0.523, 0.3007, 0.2223], ["Al", 0.4661, 0.7449, 0.675], ["Al", 0.7275, 0.8509, 0.7674], ["O", 0.7872, 0.9919, 0.2423], ["O", 0.0801, 0.2007, 0.3884], ["O", 0.7981, 0.885, 0.3329], ["Al", 0.6126, 0.8674, 0.2316], ["O", 0.2593, 0.1767, 0.7845], ["Sr", 0.0073, 0.0774, 0.4629], ["O", 0.8786, 0.1139, 0.6169], ["Sr", 0.4458, 0.1586, 0.5348], ["O", 0.792, 0.4434, 0.4129], ["Sr", 0.983, 0.4757, 0.5324], ["O", 0.4319, 0.5825, 0.5175], ["Sr", 0.5606, 0.9841, 0.3951], ["Sr", 0.6714, 0.5566, 0.2366], ["Al", 0.9257, 0.6495, 0.4191], ["O", 0.3057, 0.6884, 0.6346], ["O", 0.9984, 0.2416, 0.8245], ["O", 0.251, 0.4324, 0.8658], ["O", 0.7057, 0.9874, 0.7962], ["Al", 0.8491, 0.0586, 0.304], ["Sr", 0.6352, 0.1071, 0.7301], ["Sr", 0.1925, 0.88, 0.4615], ["Al", 0.9445, 0.2744, 0.6536], ["O", 0.614, 0.1713, 0.4554], ["Al", 0.6915, 0.0231, 0.6043], ["O", 0.3113, 0.3118, 0.3134], ["O", 0.9296, 0.6454, 0.4847], ["O", 0.1105, 0.9708, 0.6359], ["O", 0.3899, 0.2681, 0.6086], ["O", 0.1992, 0.5668, 0.7878], ["O", 0.7223, 0.6394, 0.6674], ["Sr", 0.01, 0.9665, 0.2343], ["Sr", 0.488, 0.0332, 0.8507], ["O", 0.9037, 0.9752, 0.8665], ["O", 0.386, 0.441, 0.4108], ["O", 0.6243, 0.1219, 0.6327], ["O", 0.4274, 0.1444, 0.7061], ["O", 0.1172, 0.7376, 0.7179], ["O", 0.554, 0.5765, 0.3178], ["O", 0.9638, 0.7501, 0.8362], ["O", 0.8936, 0.9368, 0.7383], ["O", 0.9706, 0.8512, 0.4197], ["O", 0.5557, 0.3467, 0.3705], ["Sr", 0.6477, 0.1925, 0.272], ["Al", 0.4466, 0.4226, 0.3527], ["O", 0.9046, 0.3885, 0.6209], ["Sr", 0.9115, 0.5864, 0.6675], ["O", 0.2807, 0.8579, 0.8045], ["Al", 0.9185, 0.8369, 0.357], ["O", 0.9221, 0.7128, 0.2219], ["Sr", 0.962, 0.3436, 0.4013], ["Sr", 0.3334, 0.5567, 0.2612], ["Al", 0.8393, 0.7917, 0.8579], ["O", 0.4324, 0.0045, 0.3209], ["Al", 0.7327, 0.47, 0.3523], ["O", 0.4175, 0.7973, 0.8875], ["Al", 0.4308, 0.2424, 0.7617], ["O", 0.7397, 0.7217, 0.5362], ["O", 0.1887, 0.4425, 0.5727], ["O", 0.0397, 0.9288, 0.5302], ["O", 0.4069, 0.82, 0.7217], ["Al", 0.1051, 0.4324, 0.8376], ["Sr", 0.567, 0.5308, 0.5824], ["Sr", 0.6108, 0.6374, 0.4584], ["O", 0.2585, 0.7254, 0.2628], ["Sr", 0.2886, 0.6312, 0.4044], ["Sr", 0.2646, 0.0761, 0.3431], ["Al", 0.5668, 0.5745, 0.6996], ["Sr", 0.7952, 0.4853, 0.838], ["Sr", 0.1789, 0.1866, 0.869], ["O", 0.6078, 0.8616, 0.6353], ["Sr", 0.4349, 0.6383, 0.8262], ["O", 0.0282, 0.1532, 0.2881], ["Al", 0.7213, 0.2947, 0.61], ["O", 0.5786, 0.7247, 0.7294], ["O", 0.0485, 0.8796, 0.3133], ["Al", 0.4808, 0.2878, 0.6644], ["Sr", 0.4153, 0.7914, 0.5391], ["Al", 0.4101, 0.877, 0.2774], ["O", 0.5611, 0.7616, 0.3969], ["O", 0.6972, 0.7294, 0.8159], ["O", 0.7752, 0.1416, 0.337], ["O", 0.2366, 0.2834, 0.5023], ["O", 0.7507, 0.1465, 0.8821], ["O", 0.9961, 0.4847, 0.867], ["O", 0.5695, 0.2556, 0.7987], ["O", 0.6543, 0.3826, 0.6423], ["Sr", 0.0669, 0.2095, 0.7424], ["Al", 0.9026, 0.7436, 0.5302], ["Al", 0.2542, 0.5086, 0.6326], ["Al", 0.1151, 0.8864, 0.5816], ["O", 0.2786, 0.0808, 0.2335], ["O", 0.3059, 0.1285, 0.4362], ["O", 0.8738, 0.24, 0.7127], ["Al", 0.244, 0.7311, 0.7573], ["O", 0.3792, 0.8428, 0.4552], ["O", 0.2818, 0.0278, 0.893], ["Al", 0.7239, 0.1667, 0.5041], ["O", 0.7802, 0.4459, 0.2944], ["O", 0.6438, 0.0121, 0.5406], ["O", 0.5686, 0.7015, 0.2098], ["O", 0.0729, 0.6584, 0.3915], ["O", 0.8882, 0.2166, 0.4818], ["Al", 0.3491, 0.2998, 0.4522], ["H", 0.3088, 0.0163, 0.2219], ["H", 0.5184, 0.2741, 0.1877], ["H", 0.9576, 0.6869, 0.1933], ["H", 0.3696, 0.1768, 0.2312], ["H", 0.6728, 0.6229, 0.9178], ["H", 0.8188, 0.2402, 0.8934], ["H", 0.2983, 0.0429, 0.9285], ["H", 0.4593, 0.7922, 0.9186]]}, "definitions": "The barrier for holes is the channel's valence edge less the insulator's, and that for electrons is the insulator's conduction edge less the channel's. By our own rule, the glass's valence edge passes over one filled level for every 20 anions, which in oxides usually puts it 0.2 to 0.7 eV under the highest, and with nitrogen can put it further. Its conduction edge passes over up to as many empty levels that are spread over fewer than ten atoms.", "run_times": ["r²SCAN and HSE06 on the channel in our DFT code, 2 runs (3 to 12 atoms): 22 to 28 s each on 16 vCPUs (AMD EPYC, Intel Xeon).", "melt, quench and vibrations of the glass with PET-MAD, 6 runs (108 atoms): 1,453 to 2,055 s each on 4 vCPUs (AMD EPYC).", "r²SCAN relaxation of the glass in our DFT code, 6 runs (108 atoms): 130 to 742 s each on 16 vCPUs (AMD EPYC).", "levels of the glass in our DFT code, once with HSE06 and twice with dielectric-dependent PBE0, 6 runs (108 atoms): 203 to 327 s each on 16 vCPUs (AMD EPYC).", "melt and quench of the film with PET-MAD, 16 runs (138 atoms): 808 to 5,448 s each on 4 vCPUs (AMD EPYC, Intel Xeon).", "relaxation of the sheet on the film with PET-MAD and D3, 16 runs (174 atoms): 375 to 2,332 s each on 4 vCPUs (AMD EPYC).", "r²SCAN+rVV10 relaxation of the stack in our DFT code, 16 runs (174 atoms): 80 to 173 s each on 16 vCPUs (AMD EPYC)."]}